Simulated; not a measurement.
{"formula": "Fe2MnSi", "space_group": "Fm-3m", "property": "the formation energy and the cohesive energy", "method": {"name": "the RPA on formation and cohesion, starting from the crystal as relaxed in r²SCAN", "program": "VASP 6.6.1", "as_run": ["VASP calculated the energy by the RPA, with exact exchange, on r²SCAN's orbitals, for the structure that r²SCAN relaxed, and moved no atom."], "by_quantity": ["formation energy: RPA; from α-Mn", "cohesive energy: RPA"], "in_general": "Exact exchange plus correlation in the random-phase approximation (RPA), on r²SCAN's orbitals, for the relaxed crystal, its elements and most free atoms, without vibrations. It takes metals and magnets. In our tests it missed 41 measured formation enthalpies by 0.05 eV per atom on average, and r²SCAN by 0.07. Twelve light insulators' cohesive energies were 0.1 to 0.4 eV per atom below the measurements in Goldzak et al. (2022). VASP gives the exchange and correlation energies. In a second check, our DFT code repeats them for the crystal and most elements, but no free atom. Our own scripts combine and extrapolate runs with several cutoffs, k-meshes, boxes and frozen cores.", "caveats": ["In our two tests on magnetic alloys the RPA was no surer than r²SCAN: both came within 0.02 eV per atom of CoPt's measured formation enthalpy, and bound FePt about 0.1 too strongly.", "The error is judged from the changes with the k-mesh and from tests against a second program. The cohesive energy's error also has an allowance for the free atoms, which is largest, and partly a guess, for an open d shell. Both errors leave out the RPA's own error.", "The RPA's orbitals, r²SCAN's and not PBEsol's, were chosen here partly because they matched measured energies and volumes slightly better, in tests that may have included this crystal."]}, "notes": ["VASP calculated the energy by the RPA, with exact exchange, on r²SCAN's orbitals, for the structure that r²SCAN relaxed, and moved no atom.", "In our two tests on magnetic alloys the RPA was no surer than r²SCAN: both came within 0.02 eV per atom of CoPt's measured formation enthalpy, and bound FePt about 0.1 too strongly.", "The error is judged from the changes with the k-mesh and from tests against a second program. The cohesive energy's error also has an allowance for the free atoms, which is largest, and partly a guess, for an open d shell. Both errors leave out the RPA's own error. The calculations went as far as 64 k-points for Fe₂MnSi."], "values": {"formation_energy_by_the_RPA_in_eV_per_atom": "-0.21 (from α-Mn)", "cohesive_energy_by_the_RPA_in_eV_per_atom": 4.05}, "structure": {"cell": {"a": 5.57}, "sites": [["Fe", "8c", 0.25, 0.25, 0.25], ["Mn", "4a", 0, 0, 0], ["Si", "4b", 0.5, 0.5, 0.5]], "relaxed_in": "r²SCAN", "starting_structure": "a calculated one from the Materials Project"}, "notes_on_the_results": {"notes": ["Formation energy by the RPA: −0.21 ± 0.06 eV per atom, from ferromagnetic bcc Fe (space group Im-3m), α-Mn (space group I-43m) and Si (space group Fd-3m), whose energies were found beforehand. r²SCAN makes the moments of metallic Fe too large, so the magnetic part of its energy is the RPA's on PBEsol's orbitals, which in VASP raises the metal's energy by 0.03 eV for each Fe atom. That form of Mn is over our size limit for this set-up of the RPA, so its energy is taken as that of antiferromagnetic γ-Mn (space group I4/mmm), less the 64 meV per atom by which PBE puts that above it. r²SCAN makes the moments of metallic Mn too large, so the magnetic part of its energy is the RPA's on PBEsol's orbitals, which in VASP lowers the metal's energy by 0.03 eV for each Mn atom. Solid Fe and Si are as r²SCAN+rVV10 relaxed them, and Mn as PBE did.", "r²SCAN itself gives a formation energy of −0.180 eV per atom, from antiferromagnetic δ-Mn (space group Im-3m, lower in r²SCAN than its usual form).", "Cohesive energy by the RPA: 4.05 ± 0.31 eV per atom, from free atoms, without zero-point motion. For comparison, it gives 4.2 ± 0.6 for ferromagnetic bcc Fe, 2.46 for α-Mn and 4.46 for Si, in eV per atom.", "r²SCAN itself gives a cohesive energy of 4.49 eV per atom. On the same structure as the RPA, exact exchange alone gives −4.6 eV per atom, so that without correlation the crystal wouldn't be bound.", "Fe₂MnSi was run with spin, in the magnetic order that it was relaxed in, and r²SCAN's orbitals give it up to 2.8 μB on an atom."], "on_the_method": {"uncertainty_of_the_calculation": {"formation energy": "0.06 eV per atom", "cohesive energy": "0.31 eV per atom"}}}, "run_times": {"this_calculation": ["Choice of k-meshes: 1 s on 4 vCPUs (Intel Xeon).", "VASP, r²SCAN ground state, 2 runs (8 atoms, spin-polarised): 49 s (3×3×3 k-mesh) and 44 min (18×18×18 k-mesh) on 16 vCPUs (Intel Xeon).", "VASP, RPA@r²SCAN total energy with its ground state (8 atoms, 3×3×3 k-mesh, 460 eV cutoff, all bands, 307 eV response cutoff, spin-polarised): 69 min on 32 vCPUs (Intel Xeon).", "VASP, EXX@r²SCAN energy with its ground state, 2 runs (8 atoms, 3×3×3 k-mesh, spin-polarised): 2.6 to 3.1 min each on 16 vCPUs.", "VASP, RPA@r²SCAN total energy at reduced cutoffs with its ground state, 2 runs (8 atoms, 380 eV cutoff, bands to 220 eV, 150 eV response cutoff, spin-polarised): 8.8 min (3×3×3 k-mesh) and 24 min (4×4×4 k-mesh) on 32 vCPUs (AMD EPYC).", "Together these used 68 vCPU-hours."]}}